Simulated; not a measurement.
{"material": "amorphous Hf₆₅Ba₃₅ oxide", "nominal_atomic_percent": {"Ba": 13.21, "Hf": 24.53, "O": 62.26}, "how_its_cells_were_made": "The learned potential PET-MAD-S 1.6 cooled 6 melts of about 98 atoms (starting temperature 4400 to 4500 K) at 97 to 99 K/ps, with its pressure corrected to DFT's, to 45% of their starting temperature, and then to 300 K in a few ps. VASP, in r²SCAN+rVV10 without spin, then relaxed each glass's atoms and volume at 0 K. Springs kept the hot anions from pairing. So fast a quench leaves more disorder than a real glass has, and the composition may really crystallise or unmix.", "cell": "Number 4 of 6. One cell's values scatter about the glass's.", "atoms_in_the_cell": {"Ba": 13, "Hf": 24, "O": 61}, "structure": {"method": "A learned potential's quench, last relaxed in r²SCAN+rVV10 by our DFT code.", "cubic_cell_side_angstrom": 11.489, "positions_angstrom": {"Ba": [[7.2, 3.37, 8.09], [11.45, 8.51, 3.65], [0.76, 3.24, 3.48], [5.54, 7.85, 2.13], [0.13, 3.21, 7.25], [1.55, 0.29, 9.43], [8.18, 10.31, 1.58], [10.93, 3.71, 11.24], [1.78, 6.05, 9.22], [11.31, 8.65, 11.08], [5.26, 11.33, 7.69], [9.28, 11.39, 6.12], [5.15, 6.69, 7.02]], "Hf": [[8.06, 8.27, 5.42], [5.33, 9.8, 4.78], [6.95, 2.82, 0.31], [4.95, 11.32, 11.37], [2.14, 5.68, 5.1], [4.89, 4.42, 3.27], [7.89, 6.51, 11.03], [2.45, 11.01, 4.92], [0.06, 0.28, 1.54], [9.32, 0.75, 9.84], [5.52, 1.09, 3.16], [3.53, 2.21, 5.85], [8.89, 2.53, 3.43], [4.63, 8.57, 10.06], [3.79, 3.16, 9.35], [4.89, 5.37, 11.12], [7.82, 9.54, 9.17], [9.6, 5.2, 5.09], [8.38, 5.57, 2.24], [3.21, 2.46, 1.08], [2.69, 10.05, 1.8], [2.16, 8.88, 7.25], [2.3, 6.34, 1.31], [9.15, 6.66, 8.2]], "O": [[9.38, 5.54, 0.42], [3.49, 9.6, 3.65], [0.01, 5.28, 5.43], [8.4, 3.21, 1.63], [5.94, 7.15, 10.86], [4.01, 10.51, 9.7], [9.21, 10.34, 10.45], [9.84, 4.45, 3.22], [1.58, 6.09, 3.24], [5.35, 2.81, 1.82], [2.02, 7.05, 6.48], [10.54, 1.14, 8.38], [7.76, 5.6, 9.13], [7.91, 7.44, 1.41], [4.98, 2.76, 4.48], [10.62, 10.03, 1.66], [8.32, 6.19, 6.4], [9.17, 3.2, 5.43], [4.11, 5.66, 4.69], [5.7, 3.48, 10.32], [4.27, 9.53, 0.6], [3.03, 3.66, 2.66], [2.11, 1.49, 4.61], [4.25, 5.13, 9.06], [6.43, 10.01, 10.68], [1.27, 2.08, 1.22], [4.57, 0.34, 4.89], [1.84, 3.16, 9.06], [10.67, 5.49, 8.38], [6.95, 10.09, 5.92], [8.79, 8.62, 7.37], [10.57, 1.02, 11.4], [2.36, 3.86, 5.95], [8.29, 2.45, 10.25], [3.43, 6.98, 11.1], [3.94, 0.5, 1.72], [4.34, 5.7, 1.68], [6.78, 5.0, 0.55], [1.83, 8.26, 1.59], [8.94, 7.83, 9.89], [9.01, 6.79, 3.94], [1.48, 10.84, 0.37], [2.75, 0.58, 6.88], [6.85, 4.94, 3.36], [3.25, 4.07, 11.33], [7.89, 11.45, 8.44], [1.34, 10.96, 3.09], [1.08, 9.84, 5.76], [3.87, 1.51, 10.68], [4.68, 2.52, 7.62], [7.41, 1.28, 3.71], [6.19, 7.95, 4.68], [6.57, 0.86, 0.63], [9.23, 9.47, 4.5], [6.1, 8.62, 8.55], [3.5, 7.96, 8.52], [5.99, 10.55, 3.02], [3.84, 9.61, 6.24], [0.99, 9.21, 8.77], [0.84, 5.86, 0.19], [10.38, 1.35, 3.02]]}}, "density": {"method": "The volume that VASP's r²SCAN+rVV10 gave after the learned potential's quench.", "known_error": "It was 4% from the measured density (root mean square) in 45 oxide glasses and dense films.", "g_per_cm3": 7.71}, "thermal_conductivity": {"method": "Calculated by the harmonic theory of Allen and Feldman, in r²SCAN+rVV10 without spin, by our plane-wave PAW DFT code. That relaxed the cell's atoms again at its volume, to 0.003 eV/Å, and found its force constants by perturbation theory, at 500 eV and Γ. They were interpolated to 4×4×4 wavevectors, with the long-ranged forces of the Born charges. A mode's diffusivity sums its couplings to the others by the heat flux, and we gave that sum's delta function a Gaussian's standard deviation of 0.93 meV, which is four spacings of the lower half of the modes. The modes have Bose–Einstein statistics, and the structure is frozen at every temperature. Anharmonicity, the long free paths of sound waves, any electrons' heat and a film's interfaces are left out.", "known_error": "It usually reads low, and it failed its check on films. For about 55 bulk oxide glasses at room temperature, it gave a median 0.8 of the measured value, and 0.65 to 1.1 for eight in ten. About a quarter of those were measured as diffusivities, which we multiplied by our own heat capacities. For 19 oxide and nitride films the median was 0.8 too, but that range was 0.5 to 1.6, and it predicted the changes between one laboratory's films no better than assuming none. In–Zn and In–Ga–Zn oxides read 0.45 to 0.75, and no oxide of Hf or Zr could be checked. Other temperatures are nearly unchecked, and the cold values can be much lower still, as Si₃N₄'s was at 100 K.", "at_300_k_w_per_m_k": 0.59, "along_x_y_and_z_at_300_k_w_per_m_k": [0.543, 0.612, 0.616], "by_temperature_w_per_m_k": {"100 K": 0.331, "150 K": 0.429, "200 K": 0.502, "250 K": 0.554, "300 K": 0.59, "400 K": 0.635, "500 K": 0.66, "600 K": 0.674}}, "dielectric_response": {"method": "Perturbation theory in r²SCAN+rVV10 by our DFT code, on a shifted 2×2×2 mesh, with the ions' part from the harmonic modes at Γ. One soft mode can dominate that part in a cell.", "known_error": "These weren't themselves checked against measurements. In 356 oxide cells both constants were a median 2% above those of a method in VASP, whose static constant erred by about 25% against measured oxides. That one was 1.6 to 1.8 times too high for five of nine films with much La or Zr, and only 0.4 to 0.6 of the four highest measured constants, those of Nb₂O₅, SrTa₂O₆, LaLuO₃ and a bismuth borate.", "electronic_dielectric_constant": 3.85, "static_dielectric_constant": 18.3, "mean_born_charges_e": {"Ba": 2.78, "Hf": 4.61, "O": -2.41}}, "run_times": ["r²SCAN+rVV10 relaxation, perturbation theory with a field and Allen–Feldman sums in our DFT code (98 atoms): 958 s on 16 vCPUs (AMD EPYC)."]}